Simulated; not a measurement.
{"material": "Ni₂Ge on InGaAs₂(001)", "family": "semiconductors under one contact", "design": {"semiconductor": "InGaAs2", "face": "(001)", "contact": "Ni2Ge"}, "name": "Ni₂Ge on InGaAs₂(001)", "semiconductor": "InGaAs2", "semiconductor_face": "(001)", "contact": "Ni2Ge", "contact_structure": "Co₂Si type", "contact_space_group": "Pnma", "spin": "none, so any magnetic order is left out", "terminating_element": null, "segregated_element": null, "method": "Periodic cells of alternating semiconductor and contact, each with two interfaces and its own orientation of the contact, which takes the strain. The learned potential PET-MAD chose each cell's endings and arrangement. Our DFT code then relaxed all but the semiconductor's middle in r²SCAN (PAW, 480 eV). A barrier joins r²SCAN's Fermi level to the bulk's HSE06 band edges through the electrostatic potential in that middle, with spin–orbit coupling in the valence edge. It and the interface energy are means of the cell's two interfaces. The interface energy is against the bulk semiconductor and the strained contact, whose strain energy is the learned potential's, at the chemical potentials given, which are in the middle of any range that is left free, and against the pure element for any added atoms. That with no reservoir has each cell at the potentials that favour it least, of those that the two crystals allow with the difference between the two mixed elements held as given. A relaxation has settled once its forces are under 0.12 eV/Å and the next step promises under 0.03 eV, or once they are under 0.35 eV/Å and two steps have gained under 0.03 eV.", "check_against_measurements": {"summary": "The calculated electron barriers were compared with 84 published values, for cleanly laid metals and a few silicides on 16 semiconductors, and their difference between two semiconductors under one contact was 0.42 eV off (root mean square), or 0.38 eV without two partly finished cases. Diamond, SiC, GaN and ZnO were then set aside, as their barriers had been 0.6 to 1.2 eV off in separate checks of changing the contact, and on the other eleven it was 0.30 eV off, against 0.58 eV for predicting none, with barriers that were 0.16 eV too low on average, and nearly 0.4 eV on ZnS, ZnTe and CdTe. The difference between two contacts on one III–V crystal was worse than predicting none, and so was that between two nitrides or other such compounds on Si or Ge. On Ge, counting a later comparison, six of the seven contacts that were calculated under 0.35 eV measure 0.49 to 0.60. The ordered alloys, InAs, GaSb, AlSb, AlP, BP, BAs, BeTe, CdSe, the polar faces of CdS, compound contacts on any of these but Si and Ge, hole barriers, interface energies and the effect of changing the face are unchecked.", "properties": {"electron barrier": {"bar": "missed, with an error in a change of 0.42 eV, against a bar of 0.40 and 1.50 for predicting no change, once two partly finished cases are counted", "least_change_taken_as_resolved": "0.45 eV"}}, "failed": {"a barrier's change between two contacts on one III–V crystal": "an error in a change of 0.22 eV, against a bar of 0.40 and 0.17 for predicting no change", "a barrier's change between two nitrides or other such compounds on Si or Ge": "an error in a change of 0.36 eV, against a bar of 0.40 and 0.26 for predicting no change"}}, "notes": ["with one cell, the barrier is that of the arrangement found, and another search could give a different one", "arsenic's chemical potential is against its layers as r²SCAN relaxed them, which lie much further apart than in grey arsenic", "every interface is clean and at 0 K; the search lets the outer 3 to 4 Å of each crystal mix, which for a reactive metal can take up most or all of the contact, as that may be only 11 Å thick", "the search is short and can miss the lowest arrangement, and the barriers have no image lowering or band bending", "the k-mesh is shifted to leave out the zone's centre, so states at a band's very edge aren't sampled; a negative barrier means that the Fermi level lies in the band, and its size is rough", "VASP supplied the band edges' small steps from the k-mesh to the true extrema, and the spin–orbit shift", "the two mixed elements' chemical potentials differ as the energies of formation of InAs and GaAs do, or as nearly as the contact allows", "InGaAs₂ is an ordered crystal, which stands for the alloy with equal parts"], "caution": "Some of these results are doubtful; see the notes after them.", "electron_barrier_eV": 0.14, "hole_barrier_eV": 0.38, "hse06_band_gap_eV": 0.52, "interface_energy_J_per_m2": 0.77, "interface_energy_with_no_reservoir_J_per_m2": 0.84, "values_are": "means over the cells", "cells_without_a_result": 0, "barrier_standard_error_eV": 0.14, "barrier_standard_error_is": "from the 0.14 eV by which such a contact's cells usually scatter", "chemical_potentials_against_the_elements_eV": {"In": -0.36, "Ga": -0.49, "As": -0.36, "Ni": -0.19, "Ge": -0.39}, "cells": [{"contact_face": "(010)", "contact_strains_percent": [-0.1, -5.7], "area_angstrom2": 103.5, "formula": "As56Ga24Ge42In30Ni85", "electron_barrier_eV": 0.14, "hole_barrier_eV": 0.38, "interface_energy_J_per_m2": 0.77, "rough_electron_barriers_at_the_semiconductors_upper_and_lower_faces_from_the_field_in_its_middle_eV": [0.21, 0.07], "k_mesh": [4, 2, 1], "largest_force_eV_per_angstrom": 0.052, "relaxation_settled": true, "thickest_mixed_layer_angstrom": 0.1, "contact_atoms": 127, "contact_atoms_over_3.6_angstrom_from_the_semiconductors": 89, "structure_from_the_learned_potential": {"lattice_angstrom": [[8.308, 0.0, 0.0], [0.0, 12.462, 0.0], [-2.523, 5.966, 41.462]], "species": ["Ni", "Ni", "Ni", "Ni", "Ni", "Ni", "Ni", "Ge", "Ni", "Ge", "Ni", "Ni", "Ni", "Ge", "Ge", "Ge", "Ge", "Ni", "Ni", "Ni", "Ni", "Ni", "Ni", "Ge", "Ni", "Ge", "Ge", "Ni", "Ni", "Ge", "Ge", "Ni", "Ge", "Ni", "Ni", "As", "As", "Ni", "Ni", "As", "As", "As", "As", "In", "In", "In", "In", "In", "In", "As", "As", "As", "As", "As", "As", "Ga", "Ga", "Ga", "Ga", "Ga", "Ga", "As", "As", "As", "As", "As", "As", "In", "In", "In", "In", "In", "In", "As", "As", "As", "As", "As", "As", "Ga", "Ga", "Ga", "Ga", "Ga", "Ga", "As", "As", "As", "As", "As", "As", "In", "In", "In", "In", "In", "In", "As", "As", "As", "As", "As", "As", "Ga", "Ga", "Ga", "Ga", "Ga", "Ga", "As", "As", "As", "As", "As", "As", "In", "In", "In", "In", "In", "In", "As", "As", "As", "As", "As", "As", "Ga", "Ga", "Ga", "Ga", "Ga", "Ga", "As", "As", "As", "As", "As", "As", "In", "In", "In", "In", "In", "In", "As", "As", "Ni", "Ni", "Ni", "Ni", "Ni", "Ge", "Ge", "Ni", "Ni", "Ge", "Ge", "Ni", "Ni", "Ge", "Ge", "Ni", "Ni", "Ni", "Ge", "Ge", "Ni", "Ni", "Ge", "Ge", "Ge", "Ge", "Ni", "Ni", "Ni", "Ni", "Ni", "Ni", "Ni", "Ni", "Ni", "Ni", "Ni", "Ni", "Ni", "Ni", "Ni", "Ni", "Ge", "Ge", "Ge", "Ni", "Ni", "Ni", "Ni", "Ni", "Ni", "Ge", "Ge", "Ge", "Ni", "Ni", "Ni", "Ge", "Ge", "Ge", "Ni", "Ni", "Ni", "Ni", "Ni", "Ni", "Ni", "Ni", "Ni", "Ge", "Ge", "Ge", "Ni", "Ni", "Ni", "Ni", "Ni", "Ni", "Ge", "Ge", "Ge", "Ni", "Ni", "Ni", "Ni", "Ni", "Ni", "Ge", "Ge", "Ge"], "cartesian_positions_angstrom": [[1.307, 6.192, -15.795], [6.785, 10.229, -15.777], [1.43, 2.06, -15.824], [4.095, 2.054, -15.808], [6.926, 6.031, -15.678], [4.086, 10.45, -15.656], [6.647, 2.519, -15.746], [2.8, 12.391, -15.74], [3.845, 6.675, -15.592], [2.489, 8.764, -15.665], [5.672, 0.049, -15.725], [1.024, 10.843, -15.57], [0.083, 8.345, -15.584], [0.114, 4.042, -15.573], [5.716, 8.08, -15.546], [5.161, 4.5, -15.56], [8.039, 0.482, -15.633], [2.824, 4.228, -15.55], [4.175, 8.65, -13.818], [7.457, 11.551, -13.809], [6.678, 4.233, -13.742], [1.471, 0.237, -13.778], [4.001, 0.513, -13.828], [2.609, 2.474, -13.784], [1.799, 7.618, -13.717], [5.245, 10.845, -13.685], [7.905, 6.778, -13.652], [0.088, 2.373, -13.699], [1.023, 4.995, -13.646], [3.263, 5.728, -13.561], [0.592, 9.774, -13.497], [6.734, 8.92, -13.521], [5.901, 1.922, -13.64], [5.575, 6.525, -13.488], [2.75, 10.607, -13.001], [8.089, 0.585, -12.135], [5.113, 4.108, -11.936], [5.763, 0.116, -12.092], [2.701, 4.045, -12.051], [2.876, 8.414, -11.802], [0.27, 3.812, -11.871], [5.473, 8.188, -11.708], [3.31, 12.564, -11.698], [6.088, 10.699, -10.389], [2.224, 2.233, -10.234], [2.237, 5.885, -10.312], [6.099, 5.961, -10.226], [2.175, 10.52, -10.233], [6.107, 1.972, -10.241], [8.253, 10.417, -8.848], [0.034, 6.216, -8.839], [0.012, 2.065, -8.735], [4.187, 10.399, -8.562], [4.168, 2.095, -8.479], [4.131, 6.236, -8.517], [-0.003, 0.005, -7.356], [8.322, 4.144, -7.368], [8.301, 8.315, -7.422], [4.141, 12.456, -7.199], [4.168, 4.177, -7.169], [4.152, 8.331, -7.218], [6.259, -0.005, -5.922], [6.288, 4.16, -5.914], [6.273, 8.311, -5.943], [2.035, 12.454, -5.916], [2.046, 4.156, -5.912], [2.03, 8.313, -5.946], [6.231, 10.385, -4.323], [6.231, 2.077, -4.323], [6.231, 6.231, -4.323], [2.077, 10.385, -4.323], [2.077, 2.077, -4.323], [2.077, 6.231, -4.323], [0.0, 10.385, -2.726], [8.308, 2.077, -2.726], [8.308, 6.231, -2.726], [4.154, 10.385, -2.726], [4.154, 2.077, -2.726], [4.154, 6.231, -2.726], [0.0, 0.0, -1.363], [8.308, 4.154, -1.363], [8.308, 8.308, -1.363], [4.154, 12.462, -1.363], [4.154, 4.154, -1.363], [4.154, 8.308, -1.363], [6.231, 0.0, 0.0], [6.231, 4.154, 0.0], [6.231, 8.308, 0.0], [2.077, 12.462, 0.0], [2.077, 4.154, 0.0], [2.077, 8.308, 0.0], [6.231, 10.385, 1.597], [6.231, 2.077, 1.597], [6.231, 6.231, 1.597], [2.077, 10.385, 1.597], [2.077, 2.077, 1.597], [2.077, 6.231, 1.597], [0.0, 10.385, 3.195], [8.308, 2.077, 3.195], [8.308, 6.231, 3.195], [4.154, 10.385, 3.195], [4.154, 2.077, 3.195], [4.154, 6.231, 3.195], [0.0, 0.0, 4.557], [8.308, 4.154, 4.557], [8.308, 8.308, 4.557], [4.154, 12.462, 4.557], [4.154, 4.154, 4.557], [4.154, 8.308, 4.557], [6.245, -0.012, 5.916], [6.243, 4.153, 5.932], [6.246, 8.308, 5.922], [2.063, 12.452, 5.918], [2.066, 4.144, 5.933], [2.064, 8.311, 5.919], [2.05, 6.237, 7.515], [6.254, 2.059, 7.514], [2.045, 10.384, 7.529], [6.263, 6.239, 7.53], [6.257, 10.383, 7.529], [2.04, 2.054, 7.53], [4.15, 6.265, 9.059], [4.155, 2.018, 9.057], [4.152, 10.387, 9.072], [8.305, 10.386, 9.189], [0.012, 6.231, 9.186], [8.292, 2.051, 9.184], [4.151, 4.137, 10.304], [4.157, 8.338, 10.438], [4.156, 12.425, 10.463], [0.004, 4.137, 10.548], [0.034, 8.311, 10.572], [8.263, 12.45, 10.597], [6.103, 4.166, 11.765], [2.208, 4.078, 11.776], [6.184, 8.314, 11.879], [2.122, 12.455, 11.899], [2.166, 8.403, 11.902], [6.138, 12.342, 11.947], [2.599, 6.208, 13.276], [5.703, 2.074, 13.333], [5.691, 6.239, 13.42], [2.616, 2.03, 13.507], [2.503, 10.487, 13.596], [5.791, 10.241, 13.639], [8.285, 5.484, 14.143], [0.02, 2.832, 14.177], [4.106, 6.021, 15.461], [4.191, 2.386, 15.57], [1.412, 6.514, 15.67], [6.893, 1.853, 15.72], [4.132, 10.441, 15.735], [7.986, 8.471, 15.765], [0.371, 12.3, 15.87], [1.388, 10.05, 15.821], [6.991, 10.693, 15.839], [3.103, 8.199, 15.868], [5.267, 0.142, 15.905], [6.881, 6.266, 15.885], [1.391, 2.12, 15.972], [2.571, 4.297, 16.03], [5.754, 4.068, 16.01], [2.775, 0.045, 16.063], [5.538, 8.426, 16.033], [8.267, 4.187, 16.151], [3.107, 1.742, 17.74], [5.208, 6.649, 17.625], [1.402, 8.146, 17.714], [6.964, 12.328, 17.791], [0.292, 5.959, 17.75], [5.856, 10.066, 17.818], [2.442, 10.84, 17.774], [7.988, 2.456, 17.807], [4.14, 3.916, 17.876], [2.919, 6.132, 17.79], [5.638, 1.949, 17.921], [0.112, 10.277, 17.983], [7.146, 7.928, 17.937], [4.396, 12.045, 18.01], [1.102, 0.54, 18.062], [3.837, 8.911, 18.007], [1.549, 3.841, 18.106], [6.624, 4.692, 18.091], [1.596, 2.122, 20.004], [4.398, 10.443, 19.978], [7.166, 6.297, 19.927], [4.069, 1.976, 19.876], [6.872, 10.285, 19.923], [1.362, 6.074, 19.796], [5.839, 3.475, 19.905], [0.335, 11.779, 19.894], [3.107, 7.6, 19.793], [4.745, 5.649, 19.696], [7.521, 1.427, 19.832], [2.018, 9.728, 19.795], [2.698, 12.29, 19.926], [5.471, 8.15, 19.837], [8.196, 3.972, 19.986], [2.866, 4.252, 19.936], [5.602, 0.134, 19.885], [0.076, 8.447, 19.806], [3.135, 6.042, 21.748], [5.874, 1.897, 21.811], [0.363, 10.206, 21.823], [2.972, 1.616, 21.897], [5.748, 9.919, 21.89], [0.211, 5.758, 21.799], [1.042, 0.327, 21.894], [3.807, 8.636, 21.79], [6.567, 4.486, 21.913], [4.194, 3.738, 21.867], [6.965, 12.055, 21.848], [1.431, 7.881, 21.733], [1.679, 3.904, 21.919], [4.45, 12.235, 21.873], [7.223, 8.074, 21.776], [8.213, 2.428, 21.85], [2.691, 10.744, 21.818], [5.452, 6.578, 21.756], [1.655, 2.024, 23.932], [4.42, 10.317, 23.85], [7.192, 6.208, 23.786], [4.197, 1.88, 23.838], [6.979, 10.196, 23.838], [1.444, 6.036, 23.721], [5.937, 3.404, 23.88], [0.417, 11.723, 23.868], [3.184, 7.562, 23.765], [4.783, 5.517, 23.752], [7.508, 1.359, 23.766], [2.009, 9.687, 23.767], [2.758, 12.208, 23.793], [5.531, 8.067, 23.667], [8.269, 3.91, 23.822], [2.863, 4.165, 23.868], [5.616, -0.007, 23.845], [0.133, 8.33, 23.72]]}, "structure_relaxed_in_r2scan": {"lattice_angstrom": [[8.308, 0.0, 0.0], [0.0, 12.462, 0.0], [-2.51, 5.952, 41.474]], "species": ["Ni", "Ni", "Ni", "Ni", "Ni", "Ni", "Ni", "Ge", "Ni", "Ge", "Ni", "Ni", "Ni", "Ge", "Ge", "Ge", "Ge", "Ni", "Ni", "Ni", "Ni", "Ni", "Ni", "Ge", "Ni", "Ge", "Ge", "Ni", "Ni", "Ge", "Ge", "Ni", "Ge", "Ni", "Ni", "As", "As", "Ni", "Ni", "As", "As", "As", "As", "In", "In", "In", "In", "In", "In", "As", "As", "As", "As", "As", "As", "Ga", "Ga", "Ga", "Ga", "Ga", "Ga", "As", "As", "As", "As", "As", "As", "In", "In", "In", "In", "In", "In", "As", "As", "As", "As", "As", "As", "Ga", "Ga", "Ga", "Ga", "Ga", "Ga", "As", "As", "As", "As", "As", "As", "In", "In", "In", "In", "In", "In", "As", "As", "As", "As", "As", "As", "Ga", "Ga", "Ga", "Ga", "Ga", "Ga", "As", "As", "As", "As", "As", "As", "In", "In", "In", "In", "In", "In", "As", "As", "As", "As", "As", "As", "Ga", "Ga", "Ga", "Ga", "Ga", "Ga", "As", "As", "As", "As", "As", "As", "In", "In", "In", "In", "In", "In", "As", "As", "Ni", "Ni", "Ni", "Ni", "Ni", "Ge", "Ge", "Ni", "Ni", "Ge", "Ge", "Ni", "Ni", "Ge", "Ge", "Ni", "Ni", "Ni", "Ge", "Ge", "Ni", "Ni", "Ge", "Ge", "Ge", "Ge", "Ni", "Ni", "Ni", "Ni", "Ni", "Ni", "Ni", "Ni", "Ni", "Ni", "Ni", "Ni", "Ni", "Ni", "Ni", "Ni", "Ge", "Ge", "Ge", "Ni", "Ni", "Ni", "Ni", "Ni", "Ni", "Ge", "Ge", "Ge", "Ni", "Ni", "Ni", "Ge", "Ge", "Ge", "Ni", "Ni", "Ni", "Ni", "Ni", "Ni", "Ni", "Ni", "Ni", "Ge", "Ge", "Ge", "Ni", "Ni", "Ni", "Ni", "Ni", "Ni", "Ge", "Ge", "Ge", "Ni", "Ni", "Ni", "Ni", "Ni", "Ni", "Ge", "Ge", "Ge"], "cartesian_positions_angstrom": [[1.29, 6.193, -15.814], [6.743, 10.238, -15.804], [1.404, 2.07, -15.831], [4.086, 2.068, -15.793], [6.901, 6.052, -15.672], [4.071, 10.441, -15.678], [6.663, 2.488, -15.742], [2.798, 12.381, -15.756], [3.884, 6.634, -15.586], [2.486, 8.741, -15.688], [5.657, 0.058, -15.747], [1.002, 10.831, -15.592], [0.07, 8.357, -15.602], [0.098, 4.043, -15.586], [5.709, 8.086, -15.563], [5.165, 4.482, -15.591], [8.034, 0.471, -15.622], [2.813, 4.24, -15.564], [4.172, 8.603, -13.821], [7.44, 11.518, -13.821], [6.666, 4.197, -13.785], [1.463, 0.203, -13.822], [3.995, 0.501, -13.835], [2.601, 2.46, -13.786], [1.77, 7.622, -13.745], [5.231, 10.818, -13.706], [7.917, 6.76, -13.641], [0.129, 2.394, -13.655], [1.04, 4.97, -13.678], [3.258, 5.754, -13.561], [0.599, 9.773, -13.497], [6.737, 8.912, -13.559], [5.915, 1.901, -13.637], [5.595, 6.488, -13.384], [2.77, 10.616, -12.955], [8.116, 0.562, -12.151], [5.119, 4.157, -11.954], [5.756, 0.116, -12.086], [2.708, 4.051, -12.05], [2.844, 8.418, -11.806], [0.259, 3.858, -11.855], [5.46, 8.242, -11.709], [3.342, 12.562, -11.677], [6.084, 10.717, -10.382], [2.22, 2.244, -10.258], [2.24, 5.874, -10.311], [6.102, 6.017, -10.258], [2.181, 10.509, -10.226], [6.118, 1.943, -10.262], [8.261, 10.419, -8.832], [0.022, 6.224, -8.839], [0.016, 2.063, -8.733], [4.191, 10.395, -8.547], [4.167, 2.099, -8.495], [4.144, 6.233, -8.519], [0.005, 0.006, -7.349], [8.316, 4.15, -7.37], [8.307, 8.314, -7.422], [4.148, 12.456, -7.203], [4.175, 4.172, -7.177], [4.154, 8.327, -7.215], [6.264, -0.003, -5.917], [6.287, 4.162, -5.91], [6.276, 8.31, -5.941], [2.043, 12.457, -5.912], [2.047, 4.159, -5.916], [2.03, 8.31, -5.943], [6.231, 10.385, -4.323], [6.231, 2.077, -4.323], [6.231, 6.231, -4.323], [2.077, 10.385, -4.323], [2.077, 2.077, -4.323], [2.077, 6.231, -4.323], [0.0, 10.385, -2.726], [8.308, 2.077, -2.726], [8.308, 6.231, -2.726], [4.154, 10.385, -2.726], [4.154, 2.077, -2.726], [4.154, 6.231, -2.726], [0.0, 0.0, -1.363], [8.308, 4.154, -1.363], [8.308, 8.308, -1.363], [4.154, 12.462, -1.363], [4.154, 4.154, -1.363], [4.154, 8.308, -1.363], [6.231, 0.0, 0.0], [6.231, 4.154, 0.0], [6.231, 8.308, 0.0], [2.077, 12.462, 0.0], [2.077, 4.154, 0.0], [2.077, 8.308, 0.0], [6.231, 10.385, 1.597], [6.231, 2.077, 1.597], [6.231, 6.231, 1.597], [2.077, 10.385, 1.597], [2.077, 2.077, 1.597], [2.077, 6.231, 1.597], [0.0, 10.385, 3.195], [8.308, 2.077, 3.195], [8.308, 6.231, 3.195], [4.154, 10.385, 3.195], [4.154, 2.077, 3.195], [4.154, 6.231, 3.195], [0.0, 0.0, 4.557], [8.308, 4.154, 4.557], [8.308, 8.308, 4.557], [4.154, 12.462, 4.557], [4.154, 4.154, 4.557], [4.154, 8.308, 4.557], [6.245, -0.008, 5.913], [6.242, 4.157, 5.929], [6.245, 8.311, 5.921], [2.063, 12.455, 5.916], [2.066, 4.145, 5.932], [2.064, 8.313, 5.917], [2.05, 6.238, 7.516], [6.26, 2.063, 7.512], [2.042, 10.386, 7.528], [6.268, 6.242, 7.532], [6.265, 10.387, 7.527], [2.042, 2.055, 7.531], [4.151, 6.266, 9.052], [4.161, 2.021, 9.046], [4.154, 10.389, 9.055], [8.307, 10.391, 9.191], [0.014, 6.232, 9.188], [8.294, 2.064, 9.183], [4.154, 4.139, 10.308], [4.149, 8.342, 10.428], [4.166, 12.426, 10.447], [0.007, 4.144, 10.571], [0.029, 8.312, 10.577], [8.27, 12.463, 10.595], [6.104, 4.188, 11.768], [2.212, 4.082, 11.78], [6.177, 8.318, 11.863], [2.133, 12.475, 11.876], [2.159, 8.411, 11.895], [6.148, 12.355, 11.934], [2.6, 6.221, 13.289], [5.7, 2.088, 13.338], [5.69, 6.267, 13.45], [2.62, 2.027, 13.529], [2.529, 10.507, 13.581], [5.788, 10.249, 13.629], [8.29, 5.514, 14.129], [0.024, 2.82, 14.162], [4.093, 6.028, 15.478], [4.2, 2.41, 15.572], [1.396, 6.584, 15.666], [6.898, 1.816, 15.707], [4.132, 10.436, 15.708], [7.982, 8.461, 15.802], [0.356, 12.335, 15.893], [1.344, 10.076, 15.769], [7.025, 10.698, 15.805], [3.11, 8.213, 15.919], [5.244, 0.149, 15.945], [6.873, 6.25, 15.893], [1.402, 2.13, 15.979], [2.548, 4.33, 16.053], [5.786, 4.048, 16.04], [2.769, 0.035, 16.072], [5.54, 8.416, 16.062], [8.289, 4.19, 16.13], [3.123, 1.744, 17.731], [5.196, 6.633, 17.626], [1.404, 8.195, 17.712], [6.95, 12.34, 17.768], [0.326, 5.969, 17.755], [5.891, 10.079, 17.795], [2.418, 10.805, 17.729], [7.984, 2.445, 17.788], [4.144, 3.942, 17.86], [2.897, 6.157, 17.798], [5.632, 1.967, 17.913], [0.095, 10.296, 17.979], [7.139, 7.898, 17.973], [4.366, 11.999, 18.035], [1.13, 0.534, 18.082], [3.877, 8.948, 18.046], [1.544, 3.816, 18.125], [6.655, 4.711, 18.111], [1.606, 2.124, 20.011], [4.411, 10.456, 20.034], [7.184, 6.305, 19.962], [4.074, 1.911, 19.883], [6.875, 10.235, 19.94], [1.375, 6.016, 19.828], [5.814, 3.462, 19.887], [0.31, 11.772, 19.887], [3.08, 7.6, 19.787], [4.751, 5.656, 19.715], [7.519, 1.438, 19.828], [2.007, 9.756, 19.796], [2.676, 12.262, 19.947], [5.445, 8.128, 19.866], [8.176, 3.946, 19.997], [2.896, 4.233, 19.92], [5.62, 0.117, 19.865], [0.092, 8.438, 19.804], [3.162, 6.054, 21.766], [5.895, 1.92, 21.804], [0.388, 10.225, 21.832], [2.949, 1.622, 21.904], [5.738, 9.908, 21.913], [0.202, 5.741, 21.819], [1.024, 0.323, 21.887], [3.799, 8.621, 21.797], [6.548, 4.482, 21.902], [4.176, 3.719, 21.861], [6.938, 12.03, 21.835], [1.412, 7.854, 21.716], [1.679, 3.915, 21.886], [4.441, 12.287, 21.864], [7.224, 8.104, 21.781], [8.224, 2.424, 21.855], [2.711, 10.742, 21.833], [5.47, 6.579, 21.774], [1.67, 2.023, 23.954], [4.429, 10.313, 23.88], [7.204, 6.205, 23.798], [4.204, 1.867, 23.827], [6.988, 10.19, 23.842], [1.44, 6.055, 23.726], [5.94, 3.394, 23.876], [0.425, 11.724, 23.877], [3.186, 7.563, 23.781], [4.793, 5.511, 23.773], [7.499, 1.342, 23.756], [2.006, 9.665, 23.756], [2.751, 12.191, 23.784], [5.526, 8.045, 23.675], [8.262, 3.894, 23.806], [2.85, 4.181, 23.848], [5.604, -0.018, 23.852], [0.134, 8.319, 23.733]]}}], "notes_on_the_results": {"notes": ["at electron barriers under 0.17 eV the Fermi level is inside r²SCAN's own conduction band, whose electrons may hold the barrier up", "the search could add or remove atoms at the chemical potentials given, as if from a reservoir, and the interface energy includes what that gained; had the two crystals been their only source, with pure elements left over or the alloy's proportions shifted, the same cells would give 0.84 J/m², or less if those elements reacted in turn", "along (001) this ordered alloy is a stack of pure planes, and the search tried only three of each face's four endings, so which parent compound's layer meets the contact, and a surplus of up to a plane, may come from that limit or from only a slight preference", "the calculated gap is 0.2 to 0.4 eV narrower than the measured one"]}, "run_times": ["structure search with the learned potential PET-MAD (237 atoms): 1,498 s on 16 vCPUs (AMD EPYC).", "r²SCAN relaxation in our DFT code (237 atoms): 451 s on 60 vCPUs (AMD EPYC).", "r²SCAN single point in our DFT code (237 atoms): 1,389 s on 60 vCPUs (AMD EPYC)."]}